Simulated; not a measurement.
{"formula": "La2Ga3Sn3", "space_group": "Pmmm", "property": "orbital make-up of the electronic states", "method": {"name": "r²SCAN, with Löwdin's projections of the states", "program": "our DFT code", "known_error": "In our tests on 61 crystals, our DFT code and VASP agreed within 0.05 eV on a centre and 1 point on a share nine times in ten, but another choice of orbitals often changes a share by 10 to 60% of itself, and typically moves a centre by 0.1 eV, or by 0.3 for an early metal's d and 0.7 for a metal's p."}, "notes": ["Our DFT code projects the states on free atoms' orbitals, made orthogonal by Löwdin's method, and our own script averages over energy, so counts and shares are approximate.", "A shell's centre is the mean energy of the middle 80% of its filled states, over all its element's atoms, and its marks are the means around their 10% and 90% points. Its count includes its share of the bonds, so a formally empty shell has one too.", "Energies are from the Fermi level, and states are counted down to −12 eV, or −17 for La 5d, Ga 4s, Ga 4p, Sn 5s and Sn 5p. A shell may have gaps between its marks, so its centre is a mean and needn't be a level. Weight in a distant band can pull a mark far out, and the centre too.", "Densities of states are of both spins, and are converged to about 5%, except beside narrow peaks and in dips. Those at the Fermi level are averaged over about 0.1 eV, so beside a steep edge they take in its tail.", "The rest of the states lies in shells that aren't named, such as most elements' outer s, or in no orbital, as between the atoms. Most metals' empty p shells aren't projected on, so their neighbours' counts and shares take in part of that weight.", "The d shell of La is wide enough to take in part of the neighbours' states, so its weight in the filled states and at the Fermi level can be too high.", "The f shell of La is empty in the free atom, so its count is mixed in from other states, and its weight in the filled states and at the Fermi level depends much on the projection.", "These states are calculated without spin–orbit coupling, which would split Sn 5p.", "The remaining notes are on the crystal's structure and ground state.", "r²SCAN puts grey tin, the reference for Sn, about 0.1 eV per atom too far below white tin, the metal (against the real difference in Mehl et al., arXiv:2010.07168). So a metal's formation energy can be about 0.1 eV too high for each Sn atom, as our fit to measured intermetallics also finds, with a wide scatter. That changes its energy above the hull only where elemental Sn is a competing phase."], "values": {"filled_shells": {"La 5d": {"electrons_per_atom": 2.4, "centre_eV": -2.56, "lower_mark_eV": -6.8, "upper_mark_eV": -0.5}, "La 4f": {"electrons_per_atom": 0.2, "centre_eV": -1.29, "lower_mark_eV": -4.5, "upper_mark_eV": -0.2}, "Ga 4s": {"electrons_per_atom": 1.3, "centre_eV": -5.44, "lower_mark_eV": -8.2, "upper_mark_eV": -1.6}, "Ga 4p": {"electrons_per_atom": 1.7, "centre_eV": -2.73, "lower_mark_eV": -7.8, "upper_mark_eV": -0.6}, "Sn 5s": {"electrons_per_atom": 1.4, "centre_eV": -7.03, "lower_mark_eV": -9.1, "upper_mark_eV": -3.3}, "Sn 5p": {"electrons_per_atom": 2.4, "centre_eV": -2.54, "lower_mark_eV": -6.8, "upper_mark_eV": -0.6}}, "states_at_the_fermi_level_per_eV_per_atom": 0.46, "mean_states_per_eV_per_atom_in_ranges_from_the_fermi_level": {"−1.5 to 0 eV": 0.55, "−0.3 to 0 eV": 0.45, "0 to 0.3 eV": 0.42, "0 to 1.5 eV": 0.54}, "shares_at_the_fermi_level_percent": {"Sn 5p": 31, "Ga 4p": 24, "La 5d": 22, "La 4f": 7, "Ga 4s": 7, "Sn 5s": 6, "the rest": 3}, "states_at_the_fermi_level_per_eV_per_atom_of_its_element": {"La 5d": 0.4, "La 4f": 0.13, "Ga 4s": 0.08, "Ga 4p": 0.3, "Sn 5s": 0.071, "Sn 5p": 0.37}}, "structure": {"cell": {"a": 4.5, "b": 4.57, "c": 9.688}, "sites": [["La", "2q", 0, 0, 0.2462], ["Ga", "1b", 0.5, 0, 0], ["Ga", "2t", 0.5, 0.5, 0.2177], ["Sn", "1d", 0.5, 0, 0.5], ["Sn", "1e", 0, 0.5, 0], ["Sn", "1g", 0, 0.5, 0.5]], "relaxed_in": "r²SCAN", "starting_structure": "a guess, made by putting other elements into another crystal's structure, and relaxing or resizing it with learned potentials"}, "ground_state": {"method": "r²SCAN", "program": "our DFT code", "energy_above_hull_meV_per_atom": 88, "magnetic_order": "none"}, "notes_on_the_results": {"notes": ["Within 1.5 eV of the Fermi level the density of states, per eV and atom and averaged over about 0.1 eV, is highest (0.82) at +1.40 eV. Within 1.5 eV of the Fermi level it is lowest (0.33) at +0.40 eV."]}, "run_times": {"this_property": ["Our DFT code, r²SCAN single point with density of states (8 atoms, 256 k-points, 1,575-point k-mesh for the density of states): 20 s on 16 vCPUs (AMD EPYC)."]}}